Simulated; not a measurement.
{"formula": "MoMnP", "space_group": "Pnma", "property": "orbital make-up of the electronic states", "method": {"name": "r²SCAN, with Löwdin's projections of the states", "program": "our DFT code", "known_error": "In our tests on 61 crystals, our DFT code and VASP agreed within 0.05 eV on a centre and 1 point on a share nine times in ten, but another choice of orbitals often changes a share by 10 to 60% of itself, and typically moves a centre by 0.1 eV, or by 0.3 for an early metal's d and 0.7 for a metal's p."}, "notes": ["Our DFT code projects the states on free atoms' orbitals, made orthogonal by Löwdin's method, and our own script averages over energy, so counts and shares are approximate.", "A shell's centre is the mean energy of the middle 80% of its filled states, over all its element's atoms, and its marks are the means around their 10% and 90% points. Its count includes its share of the bonds, so a formally empty shell has one too.", "Energies are from the Fermi level, and states are counted down to −12 eV, or −17 for Mo 4d and P 3p. A shell may have gaps between its marks, so its centre is a mean and needn't be a level. Weight in a distant band can pull a mark far out, and the centre too.", "Densities of states are of both spins, and are converged to about 5%, except beside narrow peaks and in dips. Those at the Fermi level are averaged over about 0.1 eV, so beside a steep edge they take in its tail.", "The rest of the states lies in shells that aren't named, such as most elements' outer s, or in no orbital, as between the atoms. Most metals' empty p shells aren't projected on, so their neighbours' counts and shares take in part of that weight.", "The remaining notes are on the crystal's structure and ground state.", "r²SCAN can give a metal moments that are too large, or that the real one lacks, and can choose the wrong order."], "structure": {"cell": {"a": 5.844, "b": 3.699, "c": 7.053}, "sites": [["Mo", "4c", 0.0412, 0.25, 0.1687], ["Mn", "4c", 0.1385, 0.25, 0.5544], ["P", "4c", 0.2524, 0.25, 0.8664]], "relaxed_in": "r²SCAN", "starting_structure": "a calculated one, made by putting other elements into a structure from the Materials Project or the Crystallography Open Database and relaxing it with the learned potential PET-OMat"}, "values": {"filled_shells": {"Mo 4d": {"electrons_per_atom": 5.5, "centre_eV": -3.11, "lower_mark_eV": -7.2, "upper_mark_eV": -0.6}, "Mn 3d": {"electrons_per_atom": 5.8, "centre_eV": -2.58, "lower_mark_eV": -5.3, "upper_mark_eV": -0.8}, "P 3p": {"electrons_per_atom": 3.6, "centre_eV": -5.66, "lower_mark_eV": -7.4, "upper_mark_eV": -2.9}}, "states_at_the_fermi_level_per_eV_per_atom": 0.45, "mean_states_per_eV_per_atom_in_ranges_from_the_fermi_level": {"−1.5 to 0 eV": 0.69, "−0.3 to 0 eV": 0.47, "0 to 0.3 eV": 0.55, "0 to 1.5 eV": 0.76}, "shares_at_the_fermi_level_percent": {"Mo 4d": 46, "Mn 3d": 43, "P 3p": 5, "the rest": 6}, "states_at_the_fermi_level_per_eV_per_atom_of_its_element": {"Mo 4d": 0.61, "Mn 3d": 0.58, "P 3p": 0.068}}, "ground_state": {"method": "r²SCAN", "program": "our DFT code", "energy_above_hull_meV_per_atom": 9, "magnetic_order": "antiferromagnetic"}, "notes_on_the_results": {"notes": ["Within 1.5 eV of the Fermi level the density of states, per eV and atom and averaged over about 0.1 eV, is highest (0.98) at +0.65 eV. Within 1.5 eV of the Fermi level it is lowest (0.41) at −0.05 eV."]}, "run_times": {"this_property": ["Our DFT code, r²SCAN single point with density of states (12 atoms, 300 k-points, 1,980-point k-mesh for the density of states, spin-polarised): 77 s on 16 vCPUs (AMD EPYC)."]}}